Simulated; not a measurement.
{"formula": "GaAs", "crystal": "GaAs", "space_group": "F-43m", "property": "how much a point defect lowers the lattice thermal conductivity", "of": {"defect": "Au between the atoms", "charge": 1, "unpaired_electrons": 0, "masses_amu": {"Au": 197.0}, "1e20_per_cm3_as_percent_of_the_atoms": 0.23}, "series": ["Defects between the atoms in GaAs, at a charge of +1, as scatterers of heat", "Au between the atoms in GaAs, at each charge, as a scatterer of heat", "Au between the atoms in different crystals, at a charge of +1, as a scatterer of heat"], "method": {"programs": "VASP 6.6.1 for the forces, phono3py 4.13 for three-phonon scattering and the Boltzmann equation, FourPhonon 1.3 for four-phonon scattering, and our own scripts for the sum over the three lowest branches, isotope scattering (by Tamura's formula), relaxations, force constants and T-matrix", "steps": ["The defect's spin and starting structure were taken from a separate search of ours in VASP, among several structures. By that search's energies in r²SCAN, set against HSE06's band edges, this is its stable charge for Fermi levels from 0 to 1.16 eV above the valence-band top, in a gap of 1.36 eV.", "It was relaxed in r²SCAN in supercells of 64 and 216 sites, and from r²SCAN's structure in HSE06 and in PBEsol in 64, each at that method's own lattice constants, in a uniform background charge. Since one k-point can distort a defect in the small supercell, r²SCAN relaxed it there with 4 symmetric ones, and the force that one alone then leaves was taken out of the other two methods' relaxations. Its distances and stretching constants are given for the large supercell in r²SCAN, and for the small one in the other two.", "In each of those, force constants were calculated for the guest and its first neighbours, and for any far-moved or spin-bearing atoms and their neighbours, by moves of ±0.02 Å, with symmetry used for equivalent atoms. In r²SCAN's small supercell that was done for the nearest 15 atoms, out to about the second neighbours, and every method takes the outer ones' part from there. HSE06 and PBEsol take the change from the small supercell to the large one from r²SCAN. Further out, to about 11 Å, the change in the force constants comes from the defect's strain and the pure crystal's third-order constants.", "Each phonon's rate of scattering is the T-matrix's, which holds to all orders for one defect in an endless crystal (after Mingo and others, 2010). It's averaged over the defect's orientations, multiplied by the concentration, and added to the phonon's other rates. A rate that is given for a frequency is a weighted mean over the phonons within about 12% of it, each scaled to it as the fourth power (or within about 20% and as the square, for the pure crystal's). So near a sharp resonance it can be far from the rate at that very frequency. Mass and bonds interfere, so their separate parts don't add up to the whole. A resonance here is a frequency at which one scattering channel's phase shift rises through an odd multiple of π/2, where that channel scatters as strongly as it can. It may be sharp or very broad, and is counted only if the shift goes on by at least 0.1π before it falls back. The shifts are found with the crystal's spectrum smoothed over about 0.2% of its highest frequency, so a resonance that needs a sharper feature of that spectrum, such as a flat band's edge, isn't counted. In 200 tests on coarser grids of frequencies and wavevectors, 96% gave the same result within 3%. In the others the lowest resonance moved by up to 60%, or was found on only one grid.", "The pure crystal was relaxed in each method, at 0 K and with no thermal expansion. HSE06's was relaxed in r²SCAN with the hybrid's change in the forces and stress added, as found in a supercell of 64 atoms.", "Its harmonic force constants come from moving each atom by ±0.02 Å, in r²SCAN in a supercell of 216 atoms. HSE06's and PBEsol's are those, plus the method's own difference from r²SCAN in 64 atoms. Each supercell has one k-point, away from Γ, and a cutoff of 420 eV. The host's Ga has its d shell in the PAW core. The dipoles' long-range part has VASP's Born charges in PBEsol, and the electronic permittivity in r²SCAN from our DFT code. It's multiplied by 1.01 in HSE06 and 0.88 in PBEsol, as fitted to their distant force constants.", "Its third- and fourth-order constants were fitted to the forces in small, randomly shaken supercells, in r²SCAN and in PBEsol. HSE06 has no fit of its own. It takes r²SCAN's, with the third order multiplied by 1.03, the ratio of the two methods' cubic forces in one shaken supercell.", "The conductivity is the lattice's alone, with three-phonon, four-phonon and natural isotope scattering, and is a mean over directions unless one is named. Relaxation times were summed over a mesh of 29,791 wavevectors, except in the three lowest branches, which our own script summed over 6,000 distinct ones that crowd towards Γ. There the three- and four-phonon rates are interpolated, with the three-phonon ones near Γ calculated on meshes two and four times as fine. For longer waves than were calculated, both are taken to fall as the square of the frequency. What the full solution of the Boltzmann equation adds to the relaxation times' result was taken from a mesh of 9,261 wavevectors, and the tunnelling between branches was added."], "known_error": "This method missed our pass mark against measurements at 300 K. For 11 impurities that give few free carriers, r²SCAN's added thermal resistivity is typically off by a factor of 1.6, either way, where the mark was 1.5. The worst three are off by 2.5 to 3, and the conductivity itself typically by 22%. Of 21 pairs of their samples that differ clearly, 15 are in the right order. A twelfth impurity gave no result. No interstitial is in that check. It's much worse for dopants that give free carriers. For five in Si, 3C-SiC and GaN, the measured added resistivity is typically four times r²SCAN's, and can be far more, probably because the carriers' own scattering is left out. So these values aren't those of a crystal with that many free carriers. The change in the force constants is cut off beyond the nearest atoms, in every method alike. Against r²SCAN's own forces for a frozen sound wave, on ten dopants, that put the bonds' part of the scattering off by about 10% in the middle of the acoustic band, and by a typical factor of 1.5 (2.7 at worst) at the lowest frequencies tested, either way. Against published calculations of 12 defects, r²SCAN's added resistivity is within 40% for nine. For three shallow dopants it's about two to four times smaller than theirs, which we haven't explained."}, "results": {"r²SCAN": {"mean_conductivity_at_300_K_without_free_carriers_W_per_m_K": {"pure": 43.2, "1e17 per cm³": 42.9, "1e18 per cm³": 41.2, "1e19 per cm³": 33.7, "1e20 per cm³": 17.9, "1e21 per cm³": 6.61}, "defects_per_cm3_that_lower_it_by": {"a tenth": 2.8e+18, "half": 6e+19}, "with_1e20_defects_per_cm3": {"fall_at_300_K_percent": 59, "added_thermal_resistivity_at_300_K_m_K_per_kW": 33, "conductivity_at_300_K_with_part_of_the_scattering_W_per_m_K": {"the change of the bonds alone, as if the guest had no mass": 20.3}, "other_conductivities_W_per_m_K": {"at 200 K": {"pure": 70.5, "with_defects": 23.5}, "at 400 K": {"pure": 30.7, "with_defects": 14.6}, "at 600 K": {"pure": 19.0, "with_defects": 10.7}, "with boundaries that limit free paths to 20 nm, at 300 K": {"pure": 7.19, "with_defects": 5.04}, "with boundaries that limit free paths to 100 nm, at 300 K": {"pure": 16.6, "with_defects": 8.59}, "with boundaries that limit free paths to 1000 nm, at 300 K": {"pure": 31.2, "with_defects": 12.2}}, "below_which_half_of_the_heat_is_carried_by_relaxation_times_at_300_K": {"frequency_THz": {"pure": 1.8}, "free_path_nm": {"pure": 190}}, "mean_scattering_rates_of_phonons_at_300_K_per_ns": {"0.5 THz": {"by_the_defects": 0.22, "by_their_bonds_alone": 0.081, "in_the_pure_crystal": 2.2}, "1 THz": {"by_the_defects": 51, "by_their_bonds_alone": 2.0, "in_the_pure_crystal": 4.8}, "1.5 THz": {"by_the_defects": 53, "by_their_bonds_alone": 55, "in_the_pure_crystal": 9.0}, "2 THz": {"by_the_defects": 69, "by_their_bonds_alone": 77, "in_the_pure_crystal": 30}, "3 THz": {"by_the_defects": 72, "by_their_bonds_alone": 84, "in_the_pure_crystal": 49}, "4 THz": {"by_the_defects": 93, "by_their_bonds_alone": 89, "in_the_pure_crystal": 85}}}, "lowest_resonance": {"frequency_THz": 1.1}, "the_guest's_neighbours": [{"to": "3 Ga", "distance_Å": 2.55, "stretching_constant_eV_per_Å2": 4.3}, {"to": "3 As", "distance_Å": 2.55, "stretching_constant_eV_per_Å2": 5.1}], "principal_stiffnesses_against_moving_that_atom_alone_eV_per_Å2": {"Au": [1.6, 8.8, 8.8]}}, "HSE06": {"mean_conductivity_at_300_K_without_free_carriers_W_per_m_K": {"pure": 46.9, "1e17 per cm³": 46.6, "1e18 per cm³": 44.6, "1e19 per cm³": 35.7, "1e20 per cm³": 18.5, "1e21 per cm³": 6.91}, "defects_per_cm3_that_lower_it_by": {"a tenth": 2.5e+18, "half": 5.2e+19}, "with_1e20_defects_per_cm3": {"fall_at_300_K_percent": 61, "added_thermal_resistivity_at_300_K_m_K_per_kW": 33, "conductivity_at_300_K_with_part_of_the_scattering_W_per_m_K": {"the change of the bonds alone, as if the guest had no mass": 22.1}, "other_conductivities_W_per_m_K": {"at 200 K": {"pure": 76.5, "with_defects": 24.3}, "at 400 K": {"pure": 33.4, "with_defects": 15.1}, "at 600 K": {"pure": 20.8, "with_defects": 11.2}, "with boundaries that limit free paths to 20 nm, at 300 K": {"pure": 7.42, "with_defects": 5.16}, "with boundaries that limit free paths to 100 nm, at 300 K": {"pure": 17.3, "with_defects": 8.76}, "with boundaries that limit free paths to 1000 nm, at 300 K": {"pure": 33.3, "with_defects": 12.3}}, "below_which_half_of_the_heat_is_carried_by_relaxation_times_at_300_K": {"frequency_THz": {"pure": 1.8}, "free_path_nm": {"pure": 220}}, "mean_scattering_rates_of_phonons_at_300_K_per_ns": {"0.5 THz": {"by_the_defects": 0.2, "by_their_bonds_alone": 0.071, "in_the_pure_crystal": 1.9}, "1 THz": {"by_the_defects": 96, "by_their_bonds_alone": 1.7, "in_the_pure_crystal": 4.4}, "1.5 THz": {"by_the_defects": 69, "by_their_bonds_alone": 39, "in_the_pure_crystal": 7.9}, "2 THz": {"by_the_defects": 66, "by_their_bonds_alone": 80, "in_the_pure_crystal": 27}, "3 THz": {"by_the_defects": 74, "by_their_bonds_alone": 78, "in_the_pure_crystal": 50}, "4 THz": {"by_the_defects": 80, "by_their_bonds_alone": 81, "in_the_pure_crystal": 70}}}, "lowest_resonance": {"frequency_THz": 0.98}, "the_guest's_neighbours": [{"to": "3 As", "distance_Å": 2.54, "stretching_constant_eV_per_Å2": 5.4}, {"to": "3 Ga", "distance_Å": 2.54, "stretching_constant_eV_per_Å2": 4.5}], "principal_stiffnesses_against_moving_that_atom_alone_eV_per_Å2": {"Au": [1.4, 9.2, 9.2]}}, "PBEsol": {"mean_conductivity_at_300_K_without_free_carriers_W_per_m_K": {"pure": 36.9, "1e17 per cm³": 36.7, "1e18 per cm³": 35.2, "1e19 per cm³": 28.3, "1e20 per cm³": 15.5, "1e21 per cm³": 6.33}, "defects_per_cm3_that_lower_it_by": {"a tenth": 2.7e+18, "half": 5.9e+19}, "with_1e20_defects_per_cm3": {"fall_at_300_K_percent": 58, "added_thermal_resistivity_at_300_K_m_K_per_kW": 38, "conductivity_at_300_K_with_part_of_the_scattering_W_per_m_K": {"the change of the bonds alone, as if the guest had no mass": 19.1}, "other_conductivities_W_per_m_K": {"at 200 K": {"pure": 61.0, "with_defects": 20.9}, "at 400 K": {"pure": 26.2, "with_defects": 12.5}, "at 600 K": {"pure": 16.1, "with_defects": 9.03}, "with boundaries that limit free paths to 20 nm, at 300 K": {"pure": 6.14, "with_defects": 4.32}, "with boundaries that limit free paths to 100 nm, at 300 K": {"pure": 13.6, "with_defects": 7.13}, "with boundaries that limit free paths to 1000 nm, at 300 K": {"pure": 25.8, "with_defects": 10.0}}, "below_which_half_of_the_heat_is_carried_by_relaxation_times_at_300_K": {"frequency_THz": {"pure": 1.6}, "free_path_nm": {"pure": 250}}, "mean_scattering_rates_of_phonons_at_300_K_per_ns": {"0.5 THz": {"by_the_defects": 0.25, "by_their_bonds_alone": 0.07, "in_the_pure_crystal": 1.9}, "1 THz": {"by_the_defects": 26, "by_their_bonds_alone": 2.0, "in_the_pure_crystal": 5.0}, "1.5 THz": {"by_the_defects": 77, "by_their_bonds_alone": 73, "in_the_pure_crystal": 11}, "2 THz": {"by_the_defects": 80, "by_their_bonds_alone": 84, "in_the_pure_crystal": 44}, "3 THz": {"by_the_defects": 65, "by_their_bonds_alone": 77, "in_the_pure_crystal": 70}, "4 THz": {"by_the_defects": 120, "by_their_bonds_alone": 120, "in_the_pure_crystal": 130}}}, "lowest_resonance": {"frequency_THz": 0.86}, "the_guest's_neighbours": [{"to": "3 As", "distance_Å": 2.55, "stretching_constant_eV_per_Å2": 5.1}, {"to": "3 Ga", "distance_Å": 2.55, "stretching_constant_eV_per_Å2": 4.5}], "principal_stiffnesses_against_moving_that_atom_alone_eV_per_Å2": {"Au": [1.2, 8.9, 8.9]}}}, "agreement": "At 300 K, 1e20 of these defects per cm³ lower the mean conductivity by 59% in r²SCAN, 61% in HSE06 and 58% in PBEsol. So the methods agree closely on the added resistivity, whose largest value is 1.15 times the smallest. The lowest resonance is at 1.1 THz in r²SCAN, 0.98 THz in HSE06 and 0.86 THz in PBEsol.", "structure": {"host": {"cell_in_Å": {"r²SCAN": {"a": 5.672}, "HSE06": {"a": 5.667}, "PBEsol": {"a": 5.683}}, "sites_in_r²SCAN": [["Ga", "4a", 0.0, 0.0, 0.0], ["As", "4c", 0.25, 0.25, 0.25]], "starting_structure": "a measured one from the Crystallography Open Database"}, "the_guest's_place_in_r²SCAN_as_fractions_of_the_cell": [0.623, 0.877, 0.877], "nearby_atoms_in_r²SCAN_in_Å_from_the_guest_with_x_along_a_and_y_in_the_plane_of_a_and_b": [["Au", 0.0, 0.0, 0.0], ["Ga", -0.76, -2.31, 0.76], ["As", 0.78, -0.78, 2.3], ["Ga", 2.31, 0.76, 0.76], ["As", -2.3, -0.78, -0.78], ["Ga", -0.76, 0.76, -2.31], ["As", 0.78, 2.3, -0.78], ["As", -2.1, 2.1, 2.1], ["Ga", 2.11, -2.11, -2.11], ["Ga", -3.58, 0.71, 0.71], ["Ga", -0.71, 3.58, 0.71], ["Ga", -0.71, 0.71, 3.58], ["As", 0.71, -3.59, -0.71], ["As", 3.59, -0.71, -0.71], ["As", 0.71, -0.71, -3.59]]}, "notes": {"on all the methods": ["These values are for this defect alone, spread at random, with no clusters or precipitates. The higher concentrations may be far more than the crystal can dissolve.", "A charged defect comes with free carriers or with other defects that balance its charge, and their own scattering is left out, as is any heat that carriers conduct. For a shallow dopant, the free carriers can scatter more than the dopant does.", "The charge's pull on the ions is included only within the supercell. In 16 tests in r²SCAN, carrying it on to 11 Å by Coulomb's law typically raised the added resistivity by about 10% (from −4 to +21%), so it's probably a little low here, unless other charges screen that pull. The rates at the lowest frequencies typically rose by half, and at most nearly threefold, while some others fell. In 56 more tests it moved the lowest resonance by over 10% in about a tenth, and at most by a factor of two.", "Spin–orbit coupling is left out.", "In r²SCAN, the added resistivity at 1e20 per cm³ changes by 1.3% without the finest mesh of wavevectors, by relaxation times, and by 0.39% if the second neighbours' own force constants come from the strain alone.", "The pure crystal's own force constants and scattering rates were calculated once beforehand, in 113 core-hours, which the runs below leave out.", "VASP prints its BRMIX warning once in a charged cell's first, rough run, since that starts from neutral atoms' density. That one is harmless."], "on r²SCAN": ["Left free, it lost some of the symmetry of r²SCAN's structure in the small supercell, but gained under 1 meV by that. The single k-point lacks that symmetry too and is the likely cause, so it was relaxed again with the symmetry held, and that is the structure used."], "on HSE06": ["The guest is held so loosely that it would move by 0.18 Å (root mean square) along its softest direction at 300 K, against 0.09 Å in the pure crystal. Harmonic force constants describe that poorly, so these values are rough."], "on PBEsol": ["The guest is held so loosely that it would move by 0.20 Å (root mean square) along its softest direction at 300 K, against 0.10 Å in the pure crystal. Harmonic force constants describe that poorly, so these values are rough."]}, "run_times": ["r²SCAN relaxation in VASP, 3 runs (65 to 217 atoms): 758 to 1,187 s each on 32 vCPUs (AMD EPYC).", "r²SCAN relaxation in VASP (65 atoms): 125 s on 16 vCPUs (AMD EPYC).", "r²SCAN force constants in VASP (65 atoms): 1,843 s on 16 vCPUs (AMD EPYC).", "the change in the force constants, and the supercell's stability, 4 runs: 1 to 2 s each on 4 vCPUs (AMD EPYC).", "r²SCAN force constants in VASP, 3 runs (217 atoms): 1,058 to 1,924 s each on 32 vCPUs (AMD EPYC, Intel Xeon).", "the T-matrix, and the Boltzmann equation in phono3py, 3 runs: 350 to 389 s each on 16 vCPUs (AMD EPYC, Intel Xeon).", "the scattering's phase shifts, for any resonances, 3 runs: 57 to 70 s each on 16 vCPUs (AMD EPYC).", "HSE06 relaxation in VASP (65 atoms): 395 s on 16 vCPUs (AMD EPYC).", "HSE06 force constants in VASP (65 atoms): 1,678 s on 16 vCPUs (Intel Xeon).", "PBEsol relaxation in VASP (65 atoms): 71 s on 16 vCPUs (AMD EPYC).", "PBEsol force constants in VASP (65 atoms): 234 s on 16 vCPUs (AMD EPYC)."]}